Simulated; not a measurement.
{"formula": "Mg13Ir3", "space_group": "R-3c", "property": "optical response and colour of a metal", "method": {"name": "r²SCAN", "program": "dft", "known_error": "In our tests on 21 metals, its reflectance near 633 nm missed the measured one by 4 percentage points in the median, but by 19 to 28 in copper, TiN and AuAl₂, and in an earlier test by 38 in VN."}, "notes": ["The spectrum is that of independent particles, without local fields or spin–orbit coupling. The free electrons' damping isn't calculated, but taken as 0.1 eV. The transitions between bands are smeared by 0.1 eV, and their lifetimes, which would smooth peaks and dips, are left out.", "A reflectance is a flat surface's at normal incidence, and the colour is that of its mirror reflection in daylight. They and ε are means over polarisations. The film is free-standing and has that mean ε, and the sunlight is AM1.5G. The sphere is far smaller than the wavelength, and a value for a range is a mean over photon energy. The dip is the lowest clear local minimum from 390 to 750 nm, and its place is only rough.", "The lowest plasmon is taken as the first energy at which ε₁ rises through zero with an ε₂ under 2, or under 5 if that zero is sharp. The strongest peak of energy loss can lie far higher. Over 8 eV ε₁ often grazes zero, so the plasmon can be many eV wide, and another zero could have counted. Its energy hasn't been tested against measurement."], "structure": {"cell": {"a": 15.983, "c": 8.436}, "sites": [["Mg", "6a", 0, 0, 0.25], ["Mg", "18d", 0.5, 0, 0], ["Mg", "18e", 0.3686, 0, 0.25], ["Mg", "36f", 0.0318, 0.1757, 0.0789], ["Ir", "18e", 0.8279, 0, 0.25]], "relaxed_in": "r²SCAN", "starting_structure": "a measured one from the Crystallography Open Database"}, "values": {"unscreened_plasma_energy_of_free_electrons_eV": 3.13, "polarisation_of_plasmon_and_onset": "none, as they are those of the mean ε", "lowest_plasmon_eV": 13.02, "interband_onset_eV": null, "reflectance_percent": {"450 nm": 53, "550 nm": 55, "633 nm": 50, "650 nm": 50}, "permittivity_at_633_nm": {"ε1": -1.1, "ε2": 14}, "dip_in_reflectance": {"wavelength_nm": 660, "reflectance_percent": 50}, "interband_ε2": {"0.5 eV": 101, "0.75 eV": 52, "1 eV": 29, "1.25 eV": 19, "1.5 eV": 13, "2 eV": 15, "3 eV": 13, "5 eV": 4.2}, "plasmonic_quality_−ε1/ε2_at_633_nm": 0.08, "colour_CIELAB": {"L*": 78, "a*": -1, "b*": 0, "C*": 1}, "sunlight_absorbed_by_an_opaque_piece_percent": 36, "daylight_through_a_10_nm_film_percent": 29, "width_of_hyperbolic_range_eV": 0.0, "absorption_of_a_small_sphere_in_water_um2_per_um3": {"400 to 700 nm": 19, "700 to 1350 nm": 6.8}, "mean_interband_ε2_from_800_to_2500_nm": 37}, "ground_state": {"method": "r²SCAN", "program": "dft", "energy_above_hull_meV_per_atom": 17, "magnetic_order": "none"}, "notes_on_the_results": {"notes": ["The free electrons' plasma energy is 3.13 eV (3.1 across c and 3.2 along c). With the transitions between bands, the lowest plasmon lies at 13.02 eV, where the mean ε₁ rises through zero and ε₂, with the free electrons' part, is 0.57.", "Up to 8 eV, the mean ε₂ of the transitions between bands has a local peak of 16 at 2.1 eV. It is already over 1 at 0.3 eV, the lowest energy that is looked at, so no onset is given. A clear window, in which it stays under 1 just above the plasmon, is looked for only where the plasmon lies under 5 eV.", "At 633 nm, by axis, ε is −3.0 + 14i across c and 2.6 + 14i along c. Depending on the polarisation, it reflects 53% across c and 45% along c, a contrast of 8 points.", "Between 0.5 and 5 eV, a small sphere of it in water absorbs with its most prominent peak at 1.76 eV, where its cross-section for each volume is 16 μm² per μm³ and ε is −2.0 + 10i for the polarisation that absorbs most. By 5 eV that cross-section has risen further, to 126. The sphere's plasmon needs ε₁ near −3.5 and a small ε₂.", "From 1.83 eV to 2.10 eV, ε₁ is negative for one polarisation and positive for another. But to count as hyperbolic it has to be larger in size than ε₂ in both, and no such range is 0.05 eV wide. Within that stretch it comes nearest at 1.96 eV, where ε is −3.0 + 14i across c and 2.6 + 14i along c."]}, "run_times": {"this_property": ["r²SCAN single point with independent-particle optics (32 atoms, 5×5×5 k-mesh, 209 empty bands): 2.0 h on 16 vCPUs (AMD EPYC)."]}}